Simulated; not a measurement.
{"formula": "TiFe4Pt", "space_group": "F-43m", "property": "orbital make-up of the electronic states", "method": {"name": "r²SCAN, with Löwdin's projections of the states", "program": "our DFT code", "known_error": "In our tests on 61 crystals, our DFT code and VASP agreed within 0.05 eV on a centre and 1 point on a share nine times in ten, but another choice of orbitals often changes a share by 10 to 60% of itself, and typically moves a centre by 0.1 eV, or by 0.3 for an early metal's d and 0.7 for a metal's p."}, "notes": ["Our DFT code projects the states on free atoms' orbitals, made orthogonal by Löwdin's method, and our own script averages over energy, so counts and shares are approximate.", "A shell's centre is the mean energy of the middle 80% of its filled states, over all its element's atoms, and its marks are the means around their 10% and 90% points. Its count includes its share of the bonds, so a formally empty shell has one too.", "Energies are from the Fermi level, and states are counted down to −12 eV, or −17 for Ti 3d. A shell may have gaps between its marks, so its centre is a mean and needn't be a level. Weight in a distant band can pull a mark far out, and the centre too.", "Densities of states are of both spins, and are converged to about 5%, except beside narrow peaks and in dips. Those at the Fermi level are averaged over about 0.1 eV, so beside a steep edge they take in its tail.", "The rest of the states lies in shells that aren't named, such as most elements' outer s, or in no orbital, as between the atoms. Most metals' empty p shells aren't projected on, so their neighbours' counts and shares take in part of that weight.", "These states are calculated without spin–orbit coupling, which would split Pt 5d.", "The remaining notes are on the crystal's structure and ground state.", "r²SCAN puts the magnetic metals Cr, Fe and Co too low in energy beside many of their compounds, so one that has been made can seem unstable, most of all where that element is among its competing phases.", "r²SCAN can give a metal moments that are too large, or that the real one lacks, and can choose the wrong order."], "values": {"filled_shells": {"Ti 3d": {"electrons_per_atom": 2.9, "centre_eV": -1.99, "lower_mark_eV": -4.8, "upper_mark_eV": -0.2}, "Fe 3d": {"electrons_per_atom": 6.8, "centre_eV": -2.58, "lower_mark_eV": -4.8, "upper_mark_eV": -0.9}, "Pt 5d": {"electrons_per_atom": 9.0, "centre_eV": -3.72, "lower_mark_eV": -5.2, "upper_mark_eV": -1.4}}, "states_at_the_fermi_level_per_eV_per_atom": 0.95, "mean_states_per_eV_per_atom_in_ranges_from_the_fermi_level": {"−1.5 to 0 eV": 1.08, "−0.3 to 0 eV": 0.93, "0 to 0.3 eV": 0.55, "0 to 1.5 eV": 0.71}, "shares_at_the_fermi_level_percent": {"Fe 3d": 55, "Ti 3d": 23, "Pt 5d": 10, "the rest": 12}, "states_at_the_fermi_level_per_eV_per_atom_of_its_element": {"Ti 3d": 1.3, "Fe 3d": 0.78, "Pt 5d": 0.59}}, "structure": {"cell": {"a": 6.784}, "sites": [["Ti", "4a", 0, 0, 0], ["Fe", "16e", 0.6253, 0.6253, 0.6253], ["Pt", "4c", 0.25, 0.25, 0.25]], "relaxed_in": "r²SCAN", "starting_structure": "a calculated one from the Alexandria database"}, "ground_state": {"method": "r²SCAN", "program": "our DFT code", "energy_above_hull_meV_per_atom": 84, "magnetic_order": "ferrimagnetic"}, "notes_on_the_results": {"notes": ["Within 1.5 eV of the Fermi level the density of states, per eV and atom and averaged over about 0.1 eV, is highest (2.31) at the lower end of that range. Within 1.5 eV of the Fermi level it is lowest (0.31) at +1.00 eV."]}, "run_times": {"this_property": ["Our DFT code, r²SCAN single point with density of states (6 atoms, 9×9×9 k-mesh, 17×17×17 k-mesh for the density of states, spin-polarised): 69 s on 4 vCPUs (AMD EPYC)."]}}